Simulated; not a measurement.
{"formula": "Pb2CeMnO6", "space_group": "C2/m", "property": "Bader charges", "method": {"name": "r²SCAN+U (U = 1 eV on Ce and 1.7 eV on Mn), with Bader's analysis of the density", "program": "our DFT code", "known_error": "In our tests on over 100 crystals, our DFT code's and VASP's mean charges of an element differed by 0.01 e in the median, and by about 0.3 e at most, in perchlorates, where our DFT code's match a calculation with all the electrons."}, "notes": ["A Bader charge is not an oxidation state: in a salt it's usually smaller, and in an alloy it also counts how the atoms share the space.", "Our own script averages the atoms' charges, and gives any maximum of the density on a bond between two like atoms of a non-metal or metalloid to those atoms.", "The values leave out spin–orbit coupling.", "The remaining notes are on the crystal's structure and ground state.", "In our tests on oxides, the gap in r²SCAN with a U missed measured ones by 0.5 eV on average, and was about as often too wide as too narrow.", "r²SCAN+U can choose the wrong magnetic order, or give one to a crystal that really has none."], "values": {"mean_charges_e": {"Pb": 1.38, "Ce": 2.34, "Mn": 2.03, "O": -1.19}, "mean_basin_volumes_Å3": {"Pb": 20.2, "Ce": 15.0, "Mn": 6.7, "O": 12.5}}, "structure": {"cell": {"a": 9.741, "b": 5.729, "c": 5.949, "beta": 124.26}, "sites": [["Pb", "4i", 0.2396, 0, 0.7086], ["Ce", "2a", 0, 0, 0], ["Mn", "2d", 0, 0.5, 0.5], ["O", "4i", 0.2689, 0, 0.2145], ["O", "8j", 0.0435, 0.264, 0.3189]], "relaxed_in": "r²SCAN+U (U = 1 eV on Ce and 1.7 eV on Mn)", "starting_structure": "a calculated one from the Alexandria database"}, "ground_state": {"method": "r²SCAN+U", "program": "our DFT code", "energy_above_hull_meV_per_atom": 119, "magnetic_order": "antiferromagnetic"}, "run_times": {"this_property": ["Our DFT code, r²SCAN+U single point with Bader charges (20 atoms, 192 k-points, spin-polarised): 27 s on 16 vCPUs (AMD EPYC)."]}}